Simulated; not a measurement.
{"formula": "Ni(HSeO3)2·4H2O", "space_group": "C2/c", "property": "band gap and magnetic moments under pressure", "method": {"name": "r²SCAN+U+rVV10 (U = 2.4 eV on Ni), from cells of slightly less and more volume with the shape and atoms relaxed, at 0 K", "program": "dft", "known_error": "In our tests of r²SCAN on nine mostly stiff crystals without moments, the gap's dE/d ln V was on average 1.0 eV from the measured one and its dE/dP 7 meV per GPa, though a soft crystal's error per GPa can be many times that, and those tests say nothing of a magnet's slopes."}, "notes": ["Its molecules, chains or layers are only weakly bound to one another, so the modulus, and any slope per GPa, is rough.", "The remaining notes are on the crystal's structure and ground state.", "In our tests on oxides of divalent Mn or Ni, the gap in r²SCAN with a U was mostly too narrow, by up to 1.8 eV.", "r²SCAN+U+rVV10 can choose the wrong magnetic order, or give one to a crystal that really has none."], "caution": "Some of these results are doubtful; see the notes after them.", "values": {"gap_slope_with_pressure_meV_per_GPa": null, "gap_slope_with_log_volume_eV": null, "least_direct_gap_slope_with_log_volume_eV": null, "log_moment_slope_with_log_volume": -0.02, "hydrostatic_bulk_modulus_GPa": 32.9}, "structure": {"cell": {"a": 14.438, "b": 7.378, "c": 10.878, "beta": 126.67}, "sites": [["Ni", "4e", 0, 0.0315, 0.25], ["H", "8f", 0.0598, 0.3802, 0.3343], ["H", "8f", 0.0619, 0.3178, 0.8333], ["H", "8f", 0.175, 0.4315, 0.0659], ["H", "8f", 0.1812, 0.2293, 0.23], ["H", "8f", 0.2315, 0.4871, 0.9845], ["Se", "8f", 0.1346, 0.1327, 0.6087], ["O", "4e", 0, 0.3033, 0.25], ["O", "4e", 0, 0.7587, 0.25], ["O", "8f", 0.1102, 0.0421, 0.1855], ["O", "8f", 0.1408, 0.0302, 0.4762], ["O", "8f", 0.1565, 0.4689, 0.9671], ["O", "8f", 0.2138, 0.3548, 0.2433]], "relaxed_in": "r²SCAN+U+rVV10 (U = 2.4 eV on Ni)", "starting_structure": "a calculated one from the Materials Project"}, "ground_state": {"method": "r²SCAN+U+rVV10", "program": "dft", "energy_above_hull_meV_per_atom": 2, "band_gap_eV": 4.64, "magnetic_order": "antiferromagnetic"}, "notes_on_the_results": {"notes": ["With 2% less and more volume (steps of 0.02 in ln V), and the shape and atoms relaxed, in the same magnetic order, the pressure changes by +0.70 and −0.62 GPa, which is a bulk modulus of 32.9 GPa. Each 1% of volume changes a by 0.33%, b by 0.60% and c by 0.19%, and the angles too.", "The r²SCAN+U+rVV10 gap changes by −15 meV when squeezed and by +6 meV when stretched. Those make no single slope. The squeezed side alone gives a dE/d ln V of 0.76 eV and the stretched side 0.30, and neither counts as a result.", "The least direct gap changes by −16 meV when squeezed and by +5 meV when stretched. Those make no single slope. The squeezed side alone gives a dE/d ln V of 0.78 eV and the stretched side 0.24, and neither counts as a result.", "The integral of the spin density's size, which is 0.09 μB per atom, changes by +0.04% when squeezed and by −0.04% when stretched, so d ln m/d ln V is −0.02.", "In this method a strain lowers the structure's energy, so it is mechanically unstable, and these results are for it with its symmetry kept."]}, "run_times": {"this_property": ["r²SCAN+U+rVV10 relaxation in a fixed cell, 7 runs (46 atoms, 96 k-points, spin-polarised): from 91 s (2 steps) to 4.7 min (8 steps) on 16 vCPUs (AMD EPYC), summing to 22 min.", "r²SCAN+U+rVV10 single point with band energies, 3 runs (46 atoms, 96 k-points, bands at 52 k-points, spin-polarised): 83 to 92 s each on 16 vCPUs (AMD EPYC), summing to 4.3 min.", "Together these used 6.9 vCPU-hours."]}}